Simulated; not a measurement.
{"formula": "Ra(OH)2·3H2O", "space_group": "Pnma", "property": "electric field gradients and quadrupole couplings", "method": {"name": "r²SCAN+rVV10", "program": "dft", "known_error": "In our tests on 74 crystals, 83 quadrupole couplings of various elements lay typically 10% from the measured ones, and within 25% four times in five, though small ones can be far off."}, "notes": ["The gradients are for atoms at rest. Vzz is the tensor's principal value of largest size. A coupling is the size of eQVzz/h, for the isotope's tabulated quadrupole moment Q (Stone, IAEA, INDC(NDS)-0833, 2021). A site's number counts its element's sites in the structure's order.", "We haven't compared a gradient at Ra with measurement, so the known error doesn't cover it.", "Our tests had no ²H. Where water or a CH₃, NH₃ or NH₄ group turns, a measured coupling is an average, and can be far smaller.", "The values leave out spin–orbit coupling.", "The remaining notes are on the crystal's structure and ground state.", "Nearly all the compounds of Ra from which the hull is built are copies of like elements' compounds, so a missing competing phase is likelier than usual.", "The gap in r²SCAN+rVV10 is typically 20 to 30% too narrow, by our tests."], "caution": "Some of these results are doubtful; see the notes after them.", "values": {"sites": {"Ra": {"Vzz_1e21_V_per_m2": -7.85, "asymmetry": 0.54}, "O1": {"Vzz_1e21_V_per_m2": -11.3, "asymmetry": 0.86, "Vzz_axis": "at 89° to the line to its nearest atom, an H", "isotope": "17O", "quadrupole_coupling_size_MHz": 6.98, "highest_NQR_line_MHz": 1.89}, "O2": {"Vzz_1e21_V_per_m2": 11.6, "asymmetry": 0.23, "Vzz_axis": "towards a neighbouring H", "isotope": "17O", "quadrupole_coupling_size_MHz": 7.16, "highest_NQR_line_MHz": 2.12}, "O3": {"Vzz_1e21_V_per_m2": -10.1, "asymmetry": 0.97, "isotope": "17O", "quadrupole_coupling_size_MHz": 6.23, "highest_NQR_line_MHz": 1.65}, "H1": {"Vzz_1e21_V_per_m2": 4.14, "asymmetry": 0.04, "isotope": "2H", "quadrupole_coupling_size_MHz": 0.286, "highest_NQR_line_MHz": 0.217}, "H2": {"Vzz_1e21_V_per_m2": 2.64, "asymmetry": 0.14, "isotope": "2H", "quadrupole_coupling_size_MHz": 0.182, "highest_NQR_line_MHz": 0.143}, "H3": {"Vzz_1e21_V_per_m2": 2.39, "asymmetry": 0.12, "isotope": "2H", "quadrupole_coupling_size_MHz": 0.165, "highest_NQR_line_MHz": 0.129}, "H4": {"Vzz_1e21_V_per_m2": 2.42, "asymmetry": 0.1, "isotope": "2H", "quadrupole_coupling_size_MHz": 0.167, "highest_NQR_line_MHz": 0.129}}}, "structure": {"cell": {"a": 7.695, "b": 11.235, "c": 6.023}, "sites": [["Ra", "4c", 0.0349, 0.25, 0.0728], ["O", "4c", 0.4002, 0.25, 0.9712], ["O", "8d", 0.0602, 0.0755, 0.7459], ["O", "8d", 0.2267, 0.0943, 0.3678], ["H", "8d", 0.0356, 0.5204, 0.2726], ["H", "8d", 0.0424, 0.68, 0.3986], ["H", "8d", 0.17, 0.0805, 0.5167], ["H", "8d", 0.1973, 0.5237, 0.8324]], "relaxed_in": "r²SCAN+rVV10", "starting_structure": "a guess, made by putting other elements into another crystal's structure, with its cell estimated from like compounds, by learned potentials and a fit to DFT's volumes"}, "ground_state": {"method": "r²SCAN+rVV10", "program": "dft", "energy_above_hull_meV_per_atom": 0, "magnetic_order": "none"}, "notes_on_the_results": {"notes": ["By Löwdin's projections, O1's p orbital along the axis of Vzz holds 1.88 electrons, and the two across it 1.58 each on average; O2's p orbital along the axis of Vzz holds 1.50 electrons, and the two across it 1.79 each on average; O3's p orbital along the axis of Vzz holds 1.87 electrons, and the two across it 1.59 each on average. These counts move charge from anions to cations, so they compare only between sites with like neighbours, and to about 0.03 electron. In our tests such counts followed large changes of a gradient, but not always those of about 10%.", "Where the asymmetry is near 1, Vzz's sign and axis say little."]}, "run_times": {"this_property": ["r²SCAN+rVV10 single point with electric field gradients (56 atoms, 90 k-points): 29 s on 16 vCPUs (Intel Xeon).", "r²SCAN+rVV10 single point (56 atoms, 90 k-points): 48 s on 16 vCPUs (Intel Xeon).", "Together these used 21 vCPU-minutes."]}}